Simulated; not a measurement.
{"formula": "Cd3P2", "space_group": "P4_2/nmc", "property": "Bader charges", "method": {"name": "r²SCAN, with Bader's analysis of the density", "program": "our DFT code", "known_error": "In our tests on over 100 crystals, our DFT code's and VASP's mean charges of an element differed by 0.01 e in the median, and by about 0.3 e at most, in perchlorates, where our DFT code's match a calculation with all the electrons."}, "notes": ["Sites are numbered by element in the order of the structure's list, and are given only where an element's atoms differ by 0.05 e or more.", "A Bader charge is not an oxidation state: in a salt it's usually smaller, and in an alloy it also counts how the atoms share the space.", "Our own script averages the atoms' charges, and gives any maximum of the density on a bond between two like atoms of a non-metal or metalloid to those atoms."], "caution": "The crystal's structure or ground state is in some doubt; see the notes after the results.", "values": {"mean_charges_e": {"Cd": 0.64, "P": -0.96}, "charges_of_unlike_sites_e": {"P1": -0.93, "P2": -0.94, "P3": -0.99}, "mean_basin_volumes_Å3": {"Cd": 21.7, "P": 27.1}}, "structure": {"origin_choice": 2, "cell": {"a": 8.788, "c": 12.341}, "sites": [["Cd", "8g", 0.25, 0.0398, 0.1325], ["Cd", "8g", 0.25, 0.5068, 0.3998], ["Cd", "8g", 0.25, 0.5355, 0.8511], ["P", "4c", 0.75, 0.25, 0.0073], ["P", "4d", 0.25, 0.25, 0.4906], ["P", "8f", 0.0075, 0.9925, 0.25]], "relaxed_in": "r²SCAN", "starting_structure": "a calculated one from the Materials Project"}, "ground_state": {"method": "r²SCAN", "program": "our DFT code", "energy_above_hull_meV_per_atom": 0, "magnetic_order": "none"}, "notes_on_the_results": {"notes": ["The remaining notes are on the crystal's structure and ground state.", "Only estimates put some other structures of this formula higher, so one may still be lower. They rest partly on a stored DFT result in our DFT code's r²SCAN+rVV10, shifted by a fit to the scale of our DFT code's r²SCAN, and partly on a structure that a learned potential relaxed, and DFT didn't.", "In r²SCAN, a gap as narrow as this crystal's is often half the real one, or less."]}, "run_times": {"this_property": ["Our DFT code, r²SCAN single point with Bader charges (40 atoms, 36 k-points): 34 s on 16 vCPUs (Intel Xeon)."]}}